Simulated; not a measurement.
{"reaction": "GaH2(NEtMe) → GaH2 + NEtMe", "what": "Loss of NEtMe from (ethylmethylamido)dihydridogallium as a radical, in the gas", "ligands": {"NEtMe": "ethylmethylamido"}, "about": "Each species is calculated as one uncharged molecule in vacuum, in its lowest form found, whatever its form in a real solid, liquid or vapour. Molecules are chosen to fill series, and some have never been made.", "series": ["Loss of NEtMe from MH2(NEtMe) as a radical, in the gas", "Loss of X from GaH2X as a radical, in the gas", "Loss of NEtMe from Ga(NEtMe)Z2 as a radical, in the gas"], "method": {"program": "The DFT code, in Gaussian basis sets, with all electrons and scalar relativity (X2C).", "structures": "Shapes, conformers and spins were searched with the learned potential OrbMol-v2. The lowest few of each spin were then relaxed in PBE0-D3(BJ), which also gave the harmonic vibrations. That used x2c-TZVPPall on C and H, and the energies' basis on other atoms.", "energies": "Single points on those structures, each with a search for lower electronic states, in x2c-TZVPPall (quadruple zeta from K on) with added diffuse functions, and with no counterpoise correction. Open shells are unrestricted, and so is a singlet where that lowers it. Each species has the spin that is lowest in ωB97M-V, which is the main method. ωB97M(2) is a double hybrid.", "CCSD(T)": "On restricted Hartree–Fock orbitals, in x2c-TZVPPall, plus MP2's change on going to x2c-QZVPPall with added diffuse functions. Hf to Hg instead have cc-pwCVTZ-PP and cc-pwCVQZ-PP, with core potentials. The valence is correlated, with any shells just under it, and the rest is frozen. It isn't extrapolated to a complete basis.", "thermal_terms": "An ideal gas at 1 bar, of rigid rotors with PBE0-D3(BJ)'s unscaled harmonic vibrations. The entropy of modes under about 100 cm⁻¹ is damped by Grimme's formula. Only one conformer counts, so entropies and free energies of floppy molecules are rough. All the methods share these terms, and the spin–orbit shift.", "charges_and_bond_orders": "Intrinsic charges and spin populations come from the DFT code's own form of intrinsic atomic orbitals, and bond orders are Wiberg–Mayer indices in similar orbitals.", "spin_orbit_coupling": "Only degenerate radicals' first-order lowering is counted, from their PBE0 orbitals, or for a free atom from the DFT code's built-in PBE atom."}, "check_against_measurements": "This reaction counts as unchecked, as the check had too few cases like it. On 36 measured main-group bond enthalpies (nearly all to H, halogens or alkyls, and none of them to Ga or In), ωB97M-V is off by a mean of 10 kJ/mol (3.1%), and passes the marks that were set beforehand.", "check_of_the_search": "Of 139 random reactions that were searched again, with 2.5 times the effort and other random starts, 0 of 263 species and 2 of 32 saddles came out over 4 kJ/mol lower. The largest fall in a barrier was 41 kJ/mol (13%). The reaction enthalpies moved by a mean of 0.1 kJ/mol (0.04%). That leaves out 1 whose repeat hadn't ended.", "products_less_reactants": {"enthalpy_at_298_K_kJ_per_mol": {"ωB97M-V": 331.5, "PBE0-D3(BJ)": 320.9, "r²SCAN-D4": 313.3, "ωB97M(2)": 345.4, "CCSD(T)": 348.3}, "agreement": "The 5 values agree on its sign. They span 35 kJ/mol, or 11% of ωB97M-V's.", "its_parts_kJ_per_mol": {"ωB97M-V electronic energy": 348.5, "spin–orbit shift": 0.0, "PBE0-D3(BJ) zero-point energy": -22.1, "heating to 298 K": 5.2}, "PBE0-D3(BJ)_entropy_at_298_K_J_per_mol_K": 175, "ωB97M-V_Gibbs_energy_at_1_bar_kJ_per_mol": {"298 K": 279, "500 K": 245, "700 K": 211}, "D3(BJ)_dispersion's_part_of_PBE0's_value_kJ_per_mol": 9.1}, "the_broken_bond_in_PBE0-D3(BJ)": {"ligand": "NEtMe", "distances_Å": {"Ga–N": 1.811}, "bond_order": 1.08, "relaxed_force_constant_N_per_m": 374, "ligand's_intrinsic_charge_e": -0.26, "ligand's_Bader_charge_e": -0.52, "electronic_energy_to_part_the_unrelaxed_fragments_kJ_per_mol": 348, "their_relaxation_afterwards_kJ_per_mol": {"the rest": -3, "the ligand": -9}}, "ceilings_on_the_rate": {"method": "A rough ceiling, as no path was searched: the equilibrium constant, times the rate at which the two products would rejoin if every collision of hard spheres 5 Å across did so, and at most kT/h. A barrier to rejoining, a change of spin or the need to line up makes the real rate lower, perhaps by powers of ten. It's the forward rate alone, in the high-pressure limit, so a small molecule at a reactor's pressure can be far slower, and a surface far faster. The rates aren't checked against measurements, and an error of 10 kJ/mol changes one 8-fold at 300 °C. The methods share their entropies, whose error can be tenfold too, and isn't in the spread.", "200 °C": {"log10_of_the_rate_per_s": {"ωB97M-V": -17.7, "PBE0-D3(BJ)": -16.5, "r²SCAN-D4": -15.7, "ωB97M(2)": -19.2, "CCSD(T)": -19.5}, "spread_across_methods_in_powers_of_ten": 3.9, "in_ωB97M-V": {"set_by": "the products' parting", "ΔH_kJ_per_mol": 331, "log10_of_the_prefactor_of_exp(−ΔH/RT)_per_s": 18.9}}, "300 °C": {"log10_of_the_rate_per_s": {"ωB97M-V": -11.4, "PBE0-D3(BJ)": -10.4, "r²SCAN-D4": -9.7, "ωB97M(2)": -12.6, "CCSD(T)": -12.9}, "spread_across_methods_in_powers_of_ten": 3.2, "in_ωB97M-V": {"set_by": "the products' parting", "ΔH_kJ_per_mol": 330, "log10_of_the_prefactor_of_exp(−ΔH/RT)_per_s": 18.7}}, "400 °C": {"log10_of_the_rate_per_s": {"ωB97M-V": -6.9, "PBE0-D3(BJ)": -6.1, "r²SCAN-D4": -5.5, "ωB97M(2)": -8.0, "CCSD(T)": -8.2}, "spread_across_methods_in_powers_of_ten": 2.7, "in_ωB97M-V": {"set_by": "the products' parting", "ΔH_kJ_per_mol": 329, "log10_of_the_prefactor_of_exp(−ΔH/RT)_per_s": 18.6}}}, "species": [{"species": "GaH2(NEtMe)", "name": "(ethylmethylamido)dihydridogallium", "formula": "C3H10GaN", "spin": "singlet", "starts_relaxed": {"by the learned potential": 32, "by DFT, until clearly higher": 2}, "in_PBE0-D3(BJ)": {"bonds_to_the_centre": [{"ligand": "H", "count": 2, "distances_Å": {"Ga–H": 1.546}, "bond_order": 0.94, "relaxed_force_constant_N_per_m": 233, "ligand's_intrinsic_charge_e": -0.15}, {"ligand": "NEtMe", "count": 1, "distances_Å": {"Ga–N": 1.811}, "bond_order": 1.08, "relaxed_force_constant_N_per_m": 374, "ligand's_intrinsic_charge_e": -0.26}], "angles_degrees": {"H–Ga–H": [128], "H–Ga–N": [116]}, "centre's_charge_e": {"intrinsic": 0.56, "Bader": 1.29}, "dipole_moment_D": 0.78, "highest_filled_level_eV": -6.33, "orbital_gap_eV": 5.43, "zero_point_energy_kJ_per_mol": 326.2, "entropy_at_298_K_J_per_mol_K": 364, "strongest_harmonic_infrared_bands_[cm⁻¹,km/mol]": [[592, 73], [728, 139], [1235, 68], [2008, 290], [2987, 98]], "atoms_Å": "Ga 0.000 0.000 0.000; H -0.197 0.045 -1.533; H -0.622 -0.989 1.013; C 2.806 0.999 2.488; C 1.374 1.355 2.115; N 1.087 1.267 0.700; C 1.732 2.278 -0.102; H 3.039 -0.022 2.179; H 3.527 1.668 2.016; H 2.949 1.072 3.569; H 1.154 2.373 2.469; H 0.692 0.687 2.649; H 1.415 2.194 -1.142; H 2.825 2.197 -0.085; H 1.473 3.287 0.248"}}, {"species": "GaH2", "name": "gallium dihydride", "formula": "H2Ga", "spin": "doublet", "⟨S²⟩_in_ωB97M-V": 0.752, "starts_relaxed": {"by the learned potential": 8, "by DFT, until clearly higher": 3}, "in_PBE0-D3(BJ)": {"bonds_to_the_centre": [{"ligand": "H", "count": 2, "distances_Å": {"Ga–H": 1.58}, "bond_order": 0.95, "relaxed_force_constant_N_per_m": 196, "ligand's_intrinsic_charge_e": -0.14}], "angles_degrees": {"H–Ga–H": [121]}, "centre's_charge_e": {"intrinsic": 0.29, "Bader": 0.75}, "centre's_intrinsic_spin_population": 0.84, "dipole_moment_D": 0.19, "highest_filled_level_eV": -5.59, "orbital_gap_eV": 3.2, "zero_point_energy_kJ_per_mol": 26.4, "entropy_at_298_K_J_per_mol_K": 225, "strongest_harmonic_infrared_bands_[cm⁻¹,km/mol]": [[737, 116], [1803, 93], [1872, 370]], "atoms_Å": "Ga 0.000 0.000 0.000; H -1.482 -0.367 0.408; H 0.833 -0.936 -0.963"}}, {"species": "NEtMe", "name": "ethylmethylaminyl radical", "formula": "C3H8N", "smiles": "CC[N]C", "spin": "doublet", "⟨S²⟩_in_ωB97M-V": 0.754}], "run_times": ["search over shapes, conformers and spins, with the learned potential OrbMol-v2, 3 runs (3 to 15 atoms): 20 to 75 s each on 4 vCPUs (AMD EPYC, Intel Xeon).", "PBE0-D3(BJ) relaxations and vibrations, in the DFT code, 3 runs (3 to 15 atoms): 32 to 216 s each on 4 vCPUs (AMD EPYC).", "single points in four functionals, with PBE0's charges and bond orders, in the DFT code, 3 runs (3 to 15 atoms): 19 to 121 s each on 4 vCPUs (AMD EPYC).", "CCSD(T) in a triple-zeta basis, and MP2 in a quadruple-zeta one, in the DFT code (15 atoms): 62 s on 16 vCPUs (AMD EPYC).", "CCSD(T) in a triple-zeta basis, and MP2 in a quadruple-zeta one, in the DFT code (3 atoms): 11 s on 4 vCPUs (AMD EPYC).", "CCSD(T) in a triple-zeta basis, and MP2 in a quadruple-zeta one, in the DFT code (12 atoms): 94 s on 8 vCPUs (AMD EPYC).", "PBE0-D3(BJ) single points of the two unrelaxed fragments, in the DFT code (3 atoms): 6 s on 4 vCPUs (AMD EPYC)."]}